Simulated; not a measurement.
{"formula": "Mg3Cd(CO3)4", "space_group": "R32", "property": "electric field gradients and quadrupole couplings", "method": {"name": "r²SCAN", "program": "dft", "known_error": "In our tests on 74 crystals, 83 quadrupole couplings of various elements lay typically 10% from the measured ones, and within 25% four times in five, though small ones can be far off."}, "notes": ["The gradients are for atoms at rest. Vzz is the tensor's principal value of largest size. A coupling is the size of eQVzz/h, for the isotope's tabulated quadrupole moment Q (Stone, IAEA, INDC(NDS)-0833, 2021). A site's number counts its element's sites in the structure's order.", "The remaining notes are on the crystal's structure and ground state.", "The gap in r²SCAN is typically 20 to 30% too narrow, by our tests."], "caution": "Some of these results are doubtful; see the notes after them.", "structure": {"cell": {"a": 9.491, "c": 7.704}, "sites": [["Mg", "9d", 0.5425, 0, 0], ["Cd", "3a", 0, 0, 0], ["C", "3b", 0, 0, 0.5], ["C", "9e", 0.4582, 0, 0.5], ["O", "9e", 0.593, 0, 0.5], ["O", "9e", 0.8648, 0, 0.5], ["O", "18f", 0.0093, 0.207, 0.1793]], "relaxed_in": "r²SCAN", "starting_structure": "a calculated one from the Alexandria database"}, "values": {"sites": {"Mg": {"Vzz_1e21_V_per_m2": -0.35, "asymmetry": 0.39, "Vzz_axis": "at 47° to its shortest bond (to O)", "isotope": "25Mg", "quadrupole_coupling_size_MHz": 1.67, "highest_NQR_line_MHz": 0.488}, "Cd": {"Vzz_1e21_V_per_m2": -3.35, "asymmetry": 0.0}, "C1": {"Vzz_1e21_V_per_m2": 3.25, "asymmetry": 0.0}, "C2": {"Vzz_1e21_V_per_m2": 3.13, "asymmetry": 0.02}, "O1": {"Vzz_1e21_V_per_m2": 12.3, "asymmetry": 0.92, "isotope": "17O", "quadrupole_coupling_size_MHz": 7.64, "highest_NQR_line_MHz": 2.05}, "O2": {"Vzz_1e21_V_per_m2": 12.7, "asymmetry": 0.99, "isotope": "17O", "quadrupole_coupling_size_MHz": 7.87, "highest_NQR_line_MHz": 2.09}, "O3": {"Vzz_1e21_V_per_m2": 12.3, "asymmetry": 0.89, "isotope": "17O", "quadrupole_coupling_size_MHz": 7.59, "highest_NQR_line_MHz": 2.04}}}, "ground_state": {"method": "r²SCAN", "program": "dft", "energy_above_hull_meV_per_atom": 13, "magnetic_order": "none"}, "notes_on_the_results": {"notes": ["Where the asymmetry is near 1, Vzz's sign and axis say little."]}, "run_times": {"this_property": ["r²SCAN single point with electric field gradients (20 atoms, 6×6×6 k-mesh): 31 s on 4 vCPUs (Intel Xeon)."]}}